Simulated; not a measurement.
{"formula": "LaCuGe2", "space_group": "Cmcm", "property": "optical response and colour of a metal", "method": {"name": "r²SCAN", "program": "dft", "known_error": "In our tests on 21 metals, its reflectance near 633 nm missed the measured one by 4 percentage points in the median, but by 19 to 28 in copper, TiN and AuAl₂, and in an earlier test by 38 in VN."}, "notes": ["The spectrum is that of independent particles, without local fields or spin–orbit coupling. The free electrons' damping isn't calculated, but taken as 0.1 eV. The transitions between bands are smeared by 0.1 eV, and their lifetimes, which would smooth peaks and dips, are left out.", "A reflectance is a flat surface's at normal incidence, and the colour is that of its mirror reflection in daylight. They and ε are means over polarisations. The film is free-standing and has that mean ε, and the sunlight is AM1.5G. The sphere is far smaller than the wavelength, and a value for a range is a mean over photon energy.", "r²SCAN puts the filled d bands of Cu too high, so any transitions from them begin too low, in a true metal by some tenths of an eV. r²SCAN misplaces the f levels of La, so the transitions from or to them are unreliable.", "The lowest plasmon is taken as the first energy at which ε₁ rises through zero with an ε₂ under 2, or under 5 if that zero is sharp. The strongest peak of energy loss can lie far higher. Over 8 eV ε₁ often grazes zero, so the plasmon can be many eV wide, and another zero could have counted. Its energy hasn't been tested against measurement."], "structure": {"cell": {"a": 4.398, "b": 17.166, "c": 4.267}, "sites": [["La", "4c", 0, 0.1068, 0.25], ["Cu", "4c", 0, 0.3211, 0.25], ["Ge", "4c", 0, 0.4603, 0.25], ["Ge", "4c", 0, 0.751, 0.25]], "relaxed_in": "r²SCAN", "starting_structure": "a calculated one from the Materials Project"}, "values": {"unscreened_plasma_energy_of_free_electrons_eV": 3.62, "least_unscreened_plasma_energy_over_polarisations_eV": 2.57, "polarisation_of_plasmon_and_onset": "along a", "lowest_plasmon_eV": 14.56, "interband_onset_eV": null, "reflectance_percent": {"450 nm": 49, "550 nm": 55, "633 nm": 56, "650 nm": 56}, "permittivity_at_633_nm": {"ε1": -1.8, "ε2": 22}, "interband_ε2": {"0.5 eV": 69, "0.75 eV": 39, "1 eV": 31, "1.25 eV": 28, "1.5 eV": 25, "2 eV": 21, "3 eV": 14, "5 eV": 8.5}, "plasmonic_quality_−ε1/ε2_at_633_nm": 0.08, "colour_CIELAB": {"L*": 79, "a*": 0, "b*": 5, "C*": 5}, "sunlight_absorbed_by_an_opaque_piece_percent": 42, "daylight_through_a_10_nm_film_percent": 24, "width_of_hyperbolic_range_eV": 0.0, "absorption_of_a_small_sphere_in_water_um2_per_um3": {"400 to 700 nm": 15, "700 to 1350 nm": 5.0}, "mean_interband_ε2_from_800_to_2500_nm": 35}, "ground_state": {"method": "r²SCAN", "program": "dft", "energy_above_hull_meV_per_atom": 0, "magnetic_order": "none"}, "notes_on_the_results": {"notes": ["The free electrons' plasma energy is 3.62 eV (4.1 along a, 2.6 along b and 3.9 along c). The plasmon is given for light polarised along a, where the crystal conducts best. That polarisation's ε₁ first rises through zero at 2.48 eV, but with an ε₂ of 12 that is too damped to count as a plasmon. The lowest zero that is sharp, or has little loss, is the plasmon at 14.56 eV.", "For light polarised along a, the ε₂ of the transitions between bands is already over 1 at 0.3 eV, the lowest energy that is looked at, so no onset is given. A clear window, in which it stays under 1 just above the plasmon, is looked for only where the plasmon lies under 5 eV.", "At 633 nm, by axis, ε is −0.71 + 15i along a, 3.9 + 24i along b and −8.5 + 27i along c. Depending on the polarisation, it reflects 50% along a, 54% along b and 65% along c, a contrast of 14 points by the unrounded values.", "The absorption of a small sphere of it in water has no strong, clear peak between 0.5 and 5 eV, but rises to 60 μm² per μm³ by 5 eV. The sphere's plasmon needs ε₁ near −3.5 and a small ε₂.", "From 0.81 eV to 3.54 eV, ε₁ is negative for one polarisation and positive for another. But to count as hyperbolic it has to be larger in size than ε₂ in both, and no such range is 0.05 eV wide. Within that stretch it comes nearest at 1.44 eV, where ε is −11 + 20i along a, 16 + 25i along b and −8.0 + 32i along c."]}, "run_times": {"this_property": ["r²SCAN single point with independent-particle optics (8 atoms, 384 k-points, 71 empty bands): 42 min on 4 vCPUs (AMD EPYC)."]}}